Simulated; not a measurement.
{"formula": "Bi3InSe6", "space_group": "R3m", "property": "quasiparticle band gap", "method": {"name": "G₀W₀ from r²SCAN, without phonons or spin–orbit coupling, but for the values that name the coupling", "program": "dft", "known_error": "In our tests on nine simple compounds of Tl, Pb or Bi, G₀W₀ from r²SCAN was 0.3 eV too wide on average with spin–orbit coupling."}, "notes": ["For the gap with spin–orbit coupling, each band edge is moved as the coupling moves it in r²SCAN.", "The DFT code gives the quasiparticle levels, and our own scripts extrapolate them in plane waves and k-points and interpolate them onto a denser mesh of k-points.", "Coordinates of k are in the reciprocal axes of the conventional cell.", "The remaining notes are on the crystal's structure and ground state.", "The ground state's two gaps alone don't show whether spin–orbit coupling has inverted the bands."], "structure": {"cell": {"a": 4.096, "c": 58.049}, "sites": [["Bi", "3a", 0, 0, 0], ["Bi", "3a", 0, 0, 0.1028], ["Bi", "3a", 0, 0, 0.5035], ["In", "3a", 0, 0, 0.6023], ["Se", "3a", 0, 0, 0.1972], ["Se", "3a", 0, 0, 0.2994], ["Se", "3a", 0, 0, 0.4089], ["Se", "3a", 0, 0, 0.6936], ["Se", "3a", 0, 0, 0.803], ["Se", "3a", 0, 0, 0.9136]], "relaxed_in": "r²SCAN+rVV10", "starting_structure": "a calculated one from the Materials Project"}, "values": {"band_gap_eV": 1.05, "gap_type": "direct", "valence_top_at": "zone-boundary point k = (0, 0, 1.5)", "conduction_bottom_at": "zone-boundary point k = (0, 0, 1.5)", "least_direct_gap_eV": 1.05, "numerical_error_eV": 0.06, "quasiparticle_weight_at_valence_top": 0.76, "quasiparticle_weight_at_conduction_bottom": 0.79, "gap_between_the_same_states_in_r²SCAN_eV": 0.81, "gap_between_the_same_states_with_bare_exchange_eV": 4.9, "band_gap_with_spin_orbit_eV": 0.44, "least_direct_gap_with_spin_orbit_eV": 0.44}, "measured": ["Measured on Bi1.5In0.5Se3 (alloy, R-3m): band gap 0.6 eV (film, optical)."], "ground_state": {"method": "r²SCAN+rVV10", "program": "dft", "energy_above_hull_meV_per_atom": 4, "band_gap_eV": 0.78, "band_gap_with_spin_orbit_eV": 0.18, "magnetic_order": "none"}, "notes_on_the_results": {"notes": ["G₀W₀ starts from r²SCAN without rVV10, whose gap on this structure is 0.81 eV.", "On 49 k-points, with the screening and the empty bands cut off at 100 eV, G₀W₀'s gap is an unconverged 0.93 eV. Extrapolating the mesh, from 25 and 49 points, changes that by +0.01 eV. Extrapolating the basis, by runs with harder PAW files and cutoffs of up to 260 eV on a coarser mesh, and by a remainder that is fitted to higher cutoffs in small cells, changes it by +0.11 eV. An edge lies between the mesh's points, where the correction is interpolated. The numerical error is about ±0.06 eV, mostly from the basis.", "With the coupling, r²SCAN's least direct gap is 0.21 eV. Its bands are taken not to be inverted, since the states on the gap's two sides don't exchange their weights on the elements."]}, "run_times": {"this_property": ["G₀W₀@r²SCAN quasiparticle energies with their ground state, 3 runs (10 atoms): from 16 s (25 k-points, 715 bands, 100 eV screening cutoff) to 40 s (49 k-points, 715 bands, 100 eV screening cutoff) on 16 vCPUs (AMD EPYC), summing to 93 s.", "G₀W₀@r²SCAN quasiparticle energies with their ground state, 3 runs (10 atoms, 4 k-points): from 15 s (715 bands, 100 eV screening cutoff) to 42 s (1,446 bands, 165 eV screening cutoff) on 4 vCPUs (Intel Xeon), summing to 78 s.", "r²SCAN+rVV10 single point with band energies, 2 runs (10 atoms, 49 k-points): 11 s (bands at 2 k-points) and 13 s (bands at 7 k-points) on 4 vCPUs (AMD EPYC).", "r²SCAN single point, 2 runs (10 atoms): 11 s (49 k-points) and 14 s (169 k-points) on 4 vCPUs (Intel Xeon).", "r²SCAN single point with band energies, 4 runs (10 atoms, 49 k-points): from 11 s (bands at 3 k-points) to 18 s (bands at 28 k-points) on 4 vCPUs (AMD EPYC), summing to 51 s.", "r²SCAN+SOC single point with band energies, 2 runs (10 atoms, 49 k-points): 15 s (bands at 9 k-points) and 23 s (with a search for the band edges over many further k-points) on 16 vCPUs (AMD EPYC).", "Together these used 47 vCPU-minutes."]}}